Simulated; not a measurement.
{"formula": "Pd12InSb3", "space_group": "P4/mmm", "property": "orbital make-up of the electronic states", "method": {"name": "r²SCAN, with Löwdin's projections of the states", "program": "our DFT code", "known_error": "In our tests on 61 crystals, our DFT code and VASP agreed within 0.05 eV on a centre and 1 point on a share nine times in ten, but another choice of orbitals often changes a share by 10 to 60% of itself, and typically moves a centre by 0.1 eV, or by 0.3 for an early metal's d and 0.7 for a metal's p."}, "notes": ["Our DFT code projects the states on free atoms' orbitals, made orthogonal by Löwdin's method, and our own script averages over energy, so counts and shares are approximate.", "A shell's centre is the mean energy of the middle 80% of its filled states, over all its element's atoms, and its marks are the means around their 10% and 90% points. Its count includes its share of the bonds, so a formally empty shell has one too.", "Energies are from the Fermi level, and states are counted down to −12 eV, or −17 for In 5s, In 5p, Sb 5s and Sb 5p. A shell may have gaps between its marks, so its centre is a mean and needn't be a level. Weight in a distant band can pull a mark far out, and the centre too.", "Densities of states are of both spins, and are converged to about 5%, except beside narrow peaks and in dips. Those at the Fermi level are averaged over about 0.1 eV, so beside a steep edge they take in its tail.", "The rest of the states lies in shells that aren't named, such as most elements' outer s, or in no orbital, as between the atoms. Most metals' empty p shells aren't projected on, so their neighbours' counts and shares take in part of that weight.", "These states are calculated without spin–orbit coupling, which would split In 5p and Sb 5p."], "values": {"filled_shells": {"Pd 4d": {"electrons_per_atom": 9.4, "centre_eV": -3.08, "lower_mark_eV": -5.1, "upper_mark_eV": -1.3}, "In 5s": {"electrons_per_atom": 1.2, "centre_eV": -6.1, "lower_mark_eV": -8.0, "upper_mark_eV": -1.1}, "In 5p": {"electrons_per_atom": 1.9, "centre_eV": -3.97, "lower_mark_eV": -6.2, "upper_mark_eV": -1.6}, "Sb 5s": {"electrons_per_atom": 1.6, "centre_eV": -10.12, "lower_mark_eV": -11.7, "upper_mark_eV": -1.9}, "Sb 5p": {"electrons_per_atom": 3.0, "centre_eV": -5.1, "lower_mark_eV": -6.7, "upper_mark_eV": -1.6}}, "states_at_the_fermi_level_per_eV_per_atom": 0.47, "mean_states_per_eV_per_atom_in_ranges_from_the_fermi_level": {"−1.5 to 0 eV": 0.66, "−0.3 to 0 eV": 0.29, "0 to 0.3 eV": 0.63, "0 to 1.5 eV": 0.45}, "shares_at_the_fermi_level_percent": {"Pd 4d": 54, "Sb 5p": 27, "In 5p": 2, "Sb 5s": 2, "In 5s": 1, "the rest": 14}, "states_at_the_fermi_level_per_eV_per_atom_of_its_element": {"Pd 4d": 0.34, "In 5s": 0.041, "In 5p": 0.18, "Sb 5s": 0.048, "Sb 5p": 0.67}}, "structure": {"cell": {"a": 4.02, "c": 16.013}, "sites": [["Pd", "1a", 0, 0, 0], ["Pd", "1b", 0, 0, 0.5], ["Pd", "2g", 0, 0, 0.2525], ["Pd", "4i", 0, 0.5, 0.1258], ["Pd", "4i", 0, 0.5, 0.3753], ["In", "1c", 0.5, 0.5, 0], ["Sb", "1d", 0.5, 0.5, 0.5], ["Sb", "2h", 0.5, 0.5, 0.2455]], "relaxed_in": "r²SCAN", "starting_structure": "a calculated one from the Alexandria database"}, "ground_state": {"method": "r²SCAN", "program": "our DFT code", "energy_above_hull_meV_per_atom": 35, "magnetic_order": "none"}, "notes_on_the_results": {"notes": ["Within 1.5 eV of the Fermi level the density of states, per eV and atom and averaged over about 0.1 eV, is highest (1.47) at the lower end of that range. Within 1.5 eV of the Fermi level it is lowest (0.13) at −0.40 eV."]}, "run_times": {"this_property": ["Our DFT code, r²SCAN single point with density of states (16 atoms, 243 k-points, 1,024-point k-mesh for the density of states): 70 s on 16 vCPUs (Intel Xeon)."]}}